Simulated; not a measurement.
{"formula": "TlTmTe2", "space_group": "R-3m", "property": "shifts of the vibrations at Γ with pressure", "method": {"name": "harmonic modes at Γ, from force constants by displacements in r²SCAN+rVV10, in cells with 2% less and more volume, with the shape and atoms relaxed", "program": "Our DFT code, with our own scripts for the modes and their slopes", "known_error": "In our tests on 14 insulators without moments, half of 62 measured slopes, all under 10 cm⁻¹ per GPa, were met within 0.4, and nine in ten within 1.1."}, "notes": ["A Grüneisen parameter is −d ln ν/d ln V, and a slope is that times the frequency over the bulk modulus, both at zero pressure and 0 K.", "Under 50 cm⁻¹ neither a Grüneisen parameter nor a slope counts as a value, since a small error in the forces can change them much.", "In our tests, two codes' Grüneisen parameters differed by up to 0.15 for lines above 170 cm⁻¹, and mostly by up to 0.4 for those from 90 to 150, and none under 90 was compared. For a line near 90 cm⁻¹ that pressure softens fast, they were −5.9 and −4.4.", "Polar modes are taken at their transverse frequencies.", "The vibrations are calculated without spin–orbit coupling, which can shift them with such heavy atoms.", "Our tests of these vibrations against measurement had no crystal with a partly filled 4f shell in the core.", "The remaining notes are on the crystal's structure and ground state.", "Tm is calculated as trivalent, with its 4f electrons held in the core, so their moment and levels are left out. Its PAW file is pslibrary's, regenerated with an added f projector that was set by agreement with VASP.", "Tm's empty 4f level may really lie below the conduction band, and narrow the gap.", "Without spin–orbit coupling, a narrow gap in r²SCAN+rVV10 of a compound of Sb, Te, Hg or Tl can be too wide as well as too narrow.", "With spin–orbit coupling a gap in r²SCAN+rVV10 is usually too narrow, so it needn't be nearer the real one than the gap without.", "The ground state's values with spin–orbit coupling are our DFT code's without it, plus the changes that VASP finds in r²SCAN, since our DFT code can't add it with our PAW files that hold 4f electrons in the core."], "caution": "The crystal's structure or ground state is in some doubt; see the notes after the results.", "structure": {"cell": {"a": 4.355, "c": 24.28}, "sites": [["Tl", "3a", 0, 0, 0], ["Tm", "3b", 0, 0, 0.5], ["Te", "6c", 0, 0, 0.2373]], "relaxed_in": "r²SCAN+rVV10", "starting_structure": "a calculated one from the Materials Project"}, "values": {"highest_mode_slope_cm-1_per_GPa": 3.9, "highest_mode_gruneisen_parameter": 1.0, "least_gruneisen_parameter_of_modes_from_50_cm-1": 1.0, "modes": [{"frequency_cm-1": 44, "symmetry": "Eu", "allowed_in": "infrared", "gruneisen_parameter": null, "slope_cm-1_per_GPa": null, "kinetic_energy_and_motion": "Tl 67%, Tm 18%, Te 15%"}, {"frequency_cm-1": 63, "symmetry": "A2u", "allowed_in": "infrared", "gruneisen_parameter": 3.7, "slope_cm-1_per_GPa": 6.1, "kinetic_energy_and_motion": "Tl 65%, Te 30%"}, {"frequency_cm-1": 98, "symmetry": "Eg", "allowed_in": "Raman", "gruneisen_parameter": 1.1, "slope_cm-1_per_GPa": 3.0, "kinetic_energy_and_motion": "Te 100%"}, {"frequency_cm-1": 107, "symmetry": "Eu", "allowed_in": "infrared", "gruneisen_parameter": 1.4, "slope_cm-1_per_GPa": 4.1, "kinetic_energy_and_motion": "Tm 55%, Te 44%; stretches Tm–Te"}, {"frequency_cm-1": 122, "symmetry": "A1g", "allowed_in": "Raman", "gruneisen_parameter": 1.0, "slope_cm-1_per_GPa": 3.1, "kinetic_energy_and_motion": "Te 100%"}, {"frequency_cm-1": 142, "symmetry": "A2u", "allowed_in": "infrared", "gruneisen_parameter": 1.0, "slope_cm-1_per_GPa": 3.9, "kinetic_energy_and_motion": "Tm 68%, Te 30%; stretches Tm–Te"}], "bulk_modulus_GPa": 37, "percent_change_of_axes_for_1_percent_of_volume": {"a": 0.34, "c": 0.32}}, "ground_state": {"method": "r²SCAN+rVV10", "program": "our DFT code", "energy_above_hull_meV_per_atom": 0, "magnetic_order_without_4f_moments": "none"}, "notes_on_the_results": {"notes": ["A separate calculation of its harmonic spectrum, by frozen waves, found no imaginary mode at its own wavevectors.", "The remaining notes are on the crystal's structure and ground state.", "The ground state's band edges weren't searched for again with spin–orbit coupling, so its gap with that may be too wide."]}, "run_times": {"this_property": ["Our DFT code, r²SCAN+rVV10 relaxation in a fixed cell, 5 runs (4 atoms, 338 k-points): from 11 s (1 step) to 18 s (3 steps) on 4 vCPUs (AMD EPYC), summing to 73 s.", "Our DFT code, r²SCAN+rVV10 finite-difference Γ-point phonons with their ground state, 3 runs (4 atoms, 108 k-points): 34 to 57 s each on 16 vCPUs, summing to 2.3 min.", "Together these used 42 vCPU-minutes."]}}